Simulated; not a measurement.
{"formula": "CdBeSe2", "space_group": "Pmc2_1", "property": "lattice thermal conductivity", "of": {"temperature_K": 600}, "method": {"name": "the phonons' Boltzmann equation with three-phonon, four-phonon and isotope scattering, and wave-like tunnelling between branches, on forces from r²SCAN", "program": "The DFT code, phono3py 4.13 and FourPhonon 1.3, with our own scripts for the force constants", "known_error": "In our test of r²SCAN near 300 K on 44 crystals that are bonded in three dimensions, it lay typically 13% above single crystals' measured values and 50% above polycrystals', and one in ten was off by a factor of 2."}, "notes": ["Cd and Be are ordered here on sites with like surroundings, over which a real sample may mix them at random. The conductivity is the ordered model's. Scattering by disorder is left out, so the disordered alloy's may be several times lower, above all where it mixes unlike masses.", "The conductivity is a mean over directions, for the perfect lattice as it is at 0 K, whether or not that survives to this temperature.", "The force constants were fitted to the forces in 178 randomly displaced supercells, with Born charges found by perturbation theory with r²SCAN.", "The strongest bonds set the cubic forces' share, which says little of a loosely held atom.", "The carriers' medians are weighted by the heat that each mode carries, and that of the free path needn't be the product of the other two. These medians follow whichever modes still carry the heat, so more scattering can raise them.", "Branches are counted from the lowest at each wavevector.", "The phonons' mesh has 1,377 wavevectors, and a listed mode's share of the heat is that of all its equivalent wavevectors together. The modes nearest Γ also stand for the longer waves that the mesh misses, so their shares, and those of the lowest frequencies, depend on the mesh. The four-phonon rates are sampled at random, so the lifetime and share of a mode that is scattered mostly that way can be far off.", "Tunnelling between branches is in the conductivity, and is left out of the shares of the heat and of the medians.", "An element's sites are numbered in the order in which the structure lists them.", "Wavevectors q are in the reciprocal axes of the conventional cell.", "The remaining notes are on the crystal's structure and ground state.", "The gap in r²SCAN is typically 20 to 30% too narrow, by our tests."], "structure": {"cell": {"a": 3.898, "b": 7.02, "c": 6.548}, "sites": [["Cd", "2a", 0, 0.1741, 0], ["Be", "2b", 0.5, 0.3448, 0.4937], ["Se", "2a", 0, 0.1921, 0.4025], ["Se", "2b", 0.5, 0.3738, 0.8363]], "relaxed_in": "r²SCAN", "starting_structure": "a calculated one from the Alexandria database"}, "values": {"conductivity_W_per_m_K": 3.7, "conductivity_by_axis_W_per_m_K": {"a": 4.4, "b": 3.2, "c": 3.4}, "isotopically_pure_conductivity_W_per_m_K": 3.7, "conductivity_in_100_nm_grains_W_per_m_K": 2.2, "conductivity_by_axis_within_one_100_nm_grain_W_per_m_K": {"a": 3.1, "b": 1.8, "c": 1.8}, "frequency_below_which_heat_is_carried_in_100_nm_grains_cm-1": {"50%": 51, "90%": 149}, "percent_of_heat_by_the_lowest_three_branches_in_100_nm_grains": 56, "lattice_thermal_diffusivity_mm2_per_s": 2.0, "isochoric_heat_capacity_MJ_per_m3_K": 1.79, "heat_carriers": {"median_free_path_nm": 55, "median_speed_km_per_s": 2.0, "median_lifetime_ps": 25, "percent_of_heat_capacity_that_carries_half_the_heat": 0.6}, "frequency_below_which_heat_is_carried_cm-1": {"50%": 35, "90%": 117}, "percent_of_heat_by_frequency_cm-1": {"0 to 20": 15, "20 to 40": 43, "40 to 60": 17, "60 to 80": 7, "80 to 100": 5, "100 to 120": 3, "120 to 140": 3, "140 to 160": 2, "over 160": 5}, "percent_of_heat_by_branch": {"1": 26, "2": 25, "3": 22, "4": 4, "5": 4, "6": 2, "7 to 24": 17}, "modes_that_carry_the_most_heat": [{"branch": 3, "at": "q = (0, 1/9, 0)", "equivalent_wavevectors": 2, "frequency_cm-1": 24, "speed_km_per_s": 4.5, "lifetime_ps": 91, "percent_of_heat": 3.1}, {"branch": 3, "at": "q = (0, 1/9, 1/9)", "equivalent_wavevectors": 4, "frequency_cm-1": 35, "speed_km_per_s": 4.3, "lifetime_ps": 49, "percent_of_heat": 2.8}, {"branch": 3, "at": "q = (1/17, 0, 0)", "equivalent_wavevectors": 2, "frequency_cm-1": 21, "speed_km_per_s": 4.0, "lifetime_ps": 96, "percent_of_heat": 2.4}, {"branch": 3, "at": "q = (1/17, 0, 1/9)", "equivalent_wavevectors": 4, "frequency_cm-1": 31, "speed_km_per_s": 4.0, "lifetime_ps": 48, "percent_of_heat": 2.4}, {"branch": 3, "at": "q = (0, 0, 1/9)", "equivalent_wavevectors": 2, "frequency_cm-1": 28, "speed_km_per_s": 4.7, "lifetime_ps": 51, "percent_of_heat": 2.2}, {"branch": 3, "at": "q = (1/17, 1/9, 1/9)", "equivalent_wavevectors": 8, "frequency_cm-1": 39, "speed_km_per_s": 4.0, "lifetime_ps": 26, "percent_of_heat": 2.2}, {"branch": 1, "at": "q = (1/17, 1/9, 1/9)", "equivalent_wavevectors": 8, "frequency_cm-1": 20, "speed_km_per_s": 2.1, "lifetime_ps": 88, "percent_of_heat": 2.1}, {"branch": 1, "at": "q = (0, 0, 1/9)", "equivalent_wavevectors": 2, "frequency_cm-1": 12, "speed_km_per_s": 2.0, "lifetime_ps": 280, "percent_of_heat": 2.1}], "heat_capacity_weighted_anharmonic_linewidth_percent_of_frequency": 2.7, "cubic_forces_at_classical_thermal_displacements_percent_of_harmonic": 29, "four_phonon_percent_of_heat_carrying_phonons_scattering": 19, "tunnelling_percent_of_conductivity": 3}, "ground_state": {"method": "r²SCAN", "program": "dft", "energy_above_hull_meV_per_atom": 53, "magnetic_order": "none"}, "notes_on_the_results": {"notes": ["The conductivity would be 26% higher without four-phonon scattering, and 1% lower in the relaxation-time approximation.", "Our own correction for the longest sound waves, which phono3py's mesh samples poorly, gives 14% of the conductivity.", "The grains' walls are taken to scatter every phonon. The conductivity in grains includes 0.11 W/(m K) of tunnelling, which was calculated again with the walls' scattering added to the modes' widths. The values by axis within one grain include tunnelling.", "By the fitted force constants, the lowest optical mode at Γ is 44 cm⁻¹, moving the atoms mostly along a, with 70% of its kinetic energy on Cd and 30% on Se (30% on Se2); and the lowest mode of the waves that double the cell, at q = (0, 1/2, 0), is 32 cm⁻¹, moving the atoms mostly along a, with 51% of its kinetic energy on Se (27% on Se2 and 24% on Se1) and 45% on Cd. Under 40 cm⁻¹ the fit can be off by tens of cm⁻¹, and can hide a weak instability. A mode can be low because its atoms are heavy, so these shares needn't show which atom is held most loosely.", "A separate calculation of its harmonic spectrum, by frozen waves, found no imaginary mode at its own wavevectors."]}, "run_times": {"this_property": ["Drawing of randomly displaced supercells: 2 s on 4 vCPUs (AMD EPYC).", "r²SCAN single point, 94 runs: from 9 s (40 atoms, 2×2×2 k-mesh) to 33 s (40 atoms, 3×3×3 k-mesh) on 16 vCPUs, summing to 21 min.", "r²SCAN single point, 88 runs: from 14 s (24 atoms, 12 k-points) to 42 s (32 atoms, 12 k-points) on 4 vCPUs (AMD EPYC), summing to 39 min.", "r²SCAN DFPT permittivity and Born charges with their ground state (8 atoms, 90 k-points, further k-points of its own for the field's response): 35 s on 16 vCPUs (AMD EPYC).", "phono3py and FourPhonon, phonon Boltzmann transport with three-phonon scattering and randomly sampled four-phonon processes, after a fit of force constants to given forces (8 atoms, 1,377 three-phonon q-points): 4.8 min on 16 vCPUs (AMD EPYC).", "Together these used 9.8 vCPU-hours."]}}